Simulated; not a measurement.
{"formula": "La2Au4SnSb", "space_group": "P-3m1", "property": "optical response and colour of a metal", "method": {"name": "r²SCAN", "program": "dft", "known_error": "In our tests on 21 metals, its reflectance near 633 nm missed the measured one by 4 percentage points in the median, but by 19 to 28 in copper, TiN and AuAl₂, and in an earlier test by 38 in VN."}, "notes": ["The spectrum is that of independent particles, without local fields or spin–orbit coupling. The free electrons' damping isn't calculated, but taken as 0.1 eV. The transitions between bands are smeared by 0.1 eV, and their lifetimes, which would smooth peaks and dips, are left out.", "A reflectance is a flat surface's at normal incidence, and the colour is that of its mirror reflection in daylight. They and ε are means over polarisations. The film is free-standing and has that mean ε, and the sunlight is AM1.5G. The sphere is far smaller than the wavelength, and a value for a range is a mean over photon energy. The dip is the lowest clear local minimum from 390 to 750 nm, and its place is only rough.", "r²SCAN puts the filled d bands of Au too high, so any transitions from them begin too low, in a true metal by some tenths of an eV. r²SCAN misplaces the f levels of La, so the transitions from or to them are unreliable.", "The lowest plasmon is taken as the first energy at which ε₁ rises through zero with an ε₂ under 2, or under 5 if that zero is sharp. The strongest peak of energy loss can lie far higher. Over 8 eV ε₁ often grazes zero, so the plasmon can be many eV wide, and another zero could have counted. Its energy hasn't been tested against measurement."], "values": {"unscreened_plasma_energy_of_free_electrons_eV": 3.6, "least_unscreened_plasma_energy_over_polarisations_eV": 2.95, "polarisation_of_plasmon_and_onset": "across c", "lowest_plasmon_eV": 12.38, "interband_onset_eV": null, "reflectance_percent": {"450 nm": 47, "550 nm": 48, "633 nm": 57, "650 nm": 58}, "permittivity_at_633_nm": {"ε1": -4.4, "ε2": 18}, "dip_in_reflectance": {"wavelength_nm": 510, "reflectance_percent": 45}, "interband_ε2": {"0.5 eV": 72, "0.75 eV": 53, "1 eV": 30, "1.25 eV": 21, "1.5 eV": 19, "2 eV": 17, "3 eV": 13, "5 eV": 6.6}, "plasmonic_quality_−ε1/ε2_at_633_nm": 0.25, "colour_CIELAB": {"L*": 76, "a*": 7, "b*": 3, "C*": 7}, "sunlight_absorbed_by_an_opaque_piece_percent": 43, "daylight_through_a_10_nm_film_percent": 31, "width_of_hyperbolic_range_eV": 0.0, "absorption_of_a_small_sphere_in_water_um2_per_um3": {"400 to 700 nm": 17, "700 to 1350 nm": 6.2}, "mean_interband_ε2_from_800_to_2500_nm": 36}, "structure": {"cell": {"a": 4.804, "c": 9.691}, "sites": [["La", "2d", "1/3", "2/3", 0.2532], ["Au", "2d", "1/3", "2/3", 0.6075], ["Au", "2d", "1/3", "2/3", 0.9068], ["Sn", "1a", 0, 0, 0], ["Sb", "1b", 0, 0, 0.5]], "relaxed_in": "r²SCAN", "starting_structure": "a calculated one from the Open Quantum Materials Database"}, "ground_state": {"method": "r²SCAN", "program": "dft", "energy_above_hull_meV_per_atom": 21, "magnetic_order": "none"}, "notes_on_the_results": {"notes": ["The free electrons' plasma energy is 3.60 eV (3.9 across c and 3.0 along c). The plasmon is given for light polarised across c, where the crystal conducts best. With the transitions between bands, the lowest plasmon lies at 12.38 eV, where that polarisation's ε₁ rises through zero and ε₂, with the free electrons' part, is 0.84.", "For light polarised across c, the ε₂ of the transitions between bands is already over 1 at 0.3 eV, the lowest energy that is looked at, so no onset is given. A clear window, in which it stays under 1 just above the plasmon, is looked for only where the plasmon lies under 5 eV.", "At 633 nm, depending on the polarisation, it reflects 60% across c and 52% along c, a contrast of 9 points by the unrounded values.", "The absorption of a small sphere of it in water has no strong, clear peak between 0.5 and 5 eV, but rises to 67 μm² per μm³ by 5 eV. The sphere's plasmon needs ε₁ near −3.5 and a small ε₂.", "From 2.15 eV to 3.57 eV, ε₁ is negative for one polarisation and positive for another, and that is the widest of several such stretches. But to count as hyperbolic it has to be larger in size than ε₂ in both, and no such range is 0.05 eV wide. Within that stretch it comes nearest at 2.80 eV, where ε is −2.6 + 13i across c and 5.6 + 11i along c."]}, "run_times": {"this_property": ["r²SCAN single point with independent-particle optics (8 atoms, 405 k-points, 143 bands, k·p interpolation between the k-points): 1.9 min on 4 vCPUs (AMD EPYC)."]}}